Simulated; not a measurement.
{"formula": "PdGa5", "space_group": "P2_1/m", "property": "optical response and colour of a metal", "method": {"name": "r²SCAN", "program": "dft", "known_error": "In our tests on 21 metals, its reflectance near 633 nm missed the measured one by 4 percentage points in the median, but by 19 to 28 in copper, TiN and AuAl₂, and in an earlier test by 38 in VN."}, "notes": ["The spectrum is that of independent particles, without local fields or spin–orbit coupling. The free electrons' damping isn't calculated, but taken as 0.1 eV. The transitions between bands are smeared by 0.1 eV, and their lifetimes, which would smooth peaks and dips, are left out.", "A reflectance is a flat surface's at normal incidence, and the colour is that of its mirror reflection in daylight. They and ε are means over polarisations. The film is free-standing and has that mean ε, and the sunlight is AM1.5G. The sphere is far smaller than the wavelength, and a value for a range is a mean over photon energy. The dip is the lowest clear local minimum from 390 to 750 nm, and its place is only rough.", "The lowest plasmon is taken as the first energy at which ε₁ rises through zero with an ε₂ under 2, or under 5 if that zero is sharp. The strongest peak of energy loss can lie far higher. Over 8 eV ε₁ often grazes zero, so the plasmon can be many eV wide, and another zero could have counted. Its energy hasn't been tested against measurement."], "caution": "The crystal's structure or ground state is in some doubt; see the notes after the results.", "values": {"unscreened_plasma_energy_of_free_electrons_eV": 5.28, "least_unscreened_plasma_energy_over_polarisations_eV": 4.44, "polarisation_of_plasmon_and_onset": "in the direction in which the crystal conducts best", "lowest_plasmon_eV": 14.44, "interband_onset_eV": null, "reflectance_percent": {"450 nm": 68, "550 nm": 69, "633 nm": 62, "650 nm": 62}, "permittivity_at_633_nm": {"ε1": -2.1, "ε2": 32}, "dip_in_reflectance": {"wavelength_nm": 650, "reflectance_percent": 62}, "interband_ε2": {"0.5 eV": 83, "0.75 eV": 58, "1 eV": 59, "1.25 eV": 50, "1.5 eV": 39, "2 eV": 34, "3 eV": 18, "5 eV": 5.9}, "plasmonic_quality_−ε1/ε2_at_633_nm": 0.07, "colour_CIELAB": {"L*": 86, "a*": -4, "b*": -1, "C*": 4}, "sunlight_absorbed_by_an_opaque_piece_percent": 30, "daylight_through_a_10_nm_film_percent": 11, "width_of_hyperbolic_range_eV": 0.0, "absorption_of_a_small_sphere_in_water_um2_per_um3": {"400 to 700 nm": 9.5, "700 to 1350 nm": 3.3}, "mean_interband_ε2_from_800_to_2500_nm": 56}, "structure": {"cell": {"a": 3.992, "b": 12.288, "c": 4.774, "beta": 114.55}, "sites": [["Pd", "2e", 0.135, 0.25, 0.2752], ["Ga", "2e", 0.8437, 0.25, 0.6928], ["Ga", "4f", 0.2775, 0.0665, 0.5565], ["Ga", "4f", 0.4394, 0.6201, 0.8757]], "relaxed_in": "r²SCAN", "starting_structure": "a calculated one from the Alexandria database"}, "ground_state": {"method": "r²SCAN", "program": "dft", "energy_above_hull_meV_per_atom": 33, "magnetic_order": "none"}, "notes_on_the_results": {"notes": ["The free electrons' plasma energy is 5.28 eV (5.9 along a, 5.4 along b and 4.4 perpendicular to the ab plane). The plasmon is given for light polarised in the direction in which the crystal conducts best. That polarisation's ε₁ first rises through zero at 1.96 eV, but with an ε₂ of 26 that is too damped to count as a plasmon. The lowest zero that is sharp, or has little loss, is the plasmon at 14.44 eV.", "For light polarised in the direction in which the crystal conducts best, the ε₂ of the transitions between bands is already over 1 at 0.3 eV, the lowest energy that is looked at, so no onset is given. A clear window, in which it stays under 1 just above the plasmon, is looked for only where the plasmon lies under 5 eV.", "At 633 nm, depending on the polarisation, the reflectance runs from 58 to 66%, a contrast of 8 points.", "The absorption of a small sphere of it in water has no strong, clear peak between 0.5 and 5 eV, but rises to 76 μm² per μm³ by 5 eV. The sphere's plasmon needs ε₁ near −3.5 and a small ε₂.", "From 0.69 eV to 1.04 eV, ε₁ is negative for one polarisation and positive for another, and that is the widest of several such stretches. But to count as hyperbolic it has to be larger in size than ε₂ in both, and no such range is 0.05 eV wide. Within that stretch it comes nearest at 0.80 eV, where ε is −32 + 48i along a and 12 + 70i perpendicular to the ab plane.", "The remaining notes are on the crystal's structure and ground state.", "The crystal's structure is within 0.1 Å of space group Cmcm.", "Another structure of this formula, a measured one (COD 1522867) in space group I4/mcm, lies 20 meV per atom below the crystal."]}, "run_times": {"this_property": ["r²SCAN single point with independent-particle optics (12 atoms, 270 k-points, 158 bands, k·p interpolation between the k-points): 70 s on 16 vCPUs (AMD EPYC)."]}}